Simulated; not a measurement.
{"material": "A free film of rutile (P4₂/mnm) GeO2 with (110) faces, 4 layers of cations thick, in a 2×1 cell, at its crystal's own lattice, with 2 × (O replaced by NH) on each face of the cell", "series": ["A free film of a compound in the phase rutile (P4₂/mnm) with (110) faces, 4 layers of cations thick, in a 2×1 cell, at its crystal's own lattice, with 2 × (O replaced by NH) on each face of the cell. What changes is the compound.", "A free film of rutile (P4₂/mnm) GeO2 with (110) faces, 4 layers of cations thick, in a 2×1 cell, at its crystal's own lattice, with both faces ended alike. What changes is the ending."], "method": "Plane-wave PAW DFT in VASP 6.6.1, with static nuclei and a 600 eV cutoff, on a neutral periodic film of Ge16O28N4H4 with 14 Å of vacuum and a dipole correction. It was cut from the crystal's r²SCAN+rVV10 structure (indexed on a cell of 4.404, 4.404 and 2.875 Å at 90.0°, 90.0° and 90.0°), with a face of 5.749 × 6.228 Å at 90.0°. Energies are on a 3×3 k-mesh. Levels are on a 3×4 one with Γ, which can miss a band's edge, and so are HSE06's energies, as differences from r²SCAN+rVV10's. One-shot HSE06 is HSE06's energy and levels on r²SCAN+rVV10's orbitals, without self-consistency. There is no vibrational energy, substrate or electrode. The learned potential PET-MAD, with an electrostatic term of ours, relaxed 519 arrangements of a face on 1 cut of the crystal, with the inside held, and then 33 whole films. It also relaxed 4 starts made from the forms that like films take at another thickness or strain, in a smaller cell or in a like compound. With steps from PET-MAD, r²SCAN+rVV10 relaxed 1 structure. No larger cell was searched, and no other phase unless this film or a like one fell into it. Its cations were cut only as they can be in the face's smallest cell. Every atom was free, with no symmetry. The other functionals' values are single points on that structure and on its crystal's. By our own marks, a film keeps its phase if at most a twentieth of its middle layers' bonds break, as few are new, and as vectors they lie within 0.35 Å of the crystal's on average. A bond that moves by over 1.2 Å counts as broken.", "known_errors": ["We have no measured energy for this sort of ending.", "The crystals' ionisation energies in HSE06, one-shot or self-consistent, against 9 from photoemission on oxides and GaN: 7% off on average (our mark is 10%), and 3 are too large in size; the changes between them are 71% off (mark 50%), and 24 of 27 go the right way. This missed our marks.", "A search with twice the effort, from another seed, found a lower form, by over 0.02 J/m², in 3 of 34 films with an ending or moved ions that keep their phase. The largest gain was 0.09 J/m², or 8% of their mean surface energy.", "The records give the forms so found, but a film with no such start may have missed as much.", "With hydrogen on the faces, the levels depend on which of several nearly tied arrangements is lowest. In 33 of our first 94 watered films with several forms, those within 0.1 eV of each other differed by over 0.5 eV in the vacuum's step, and by up to 1.9 eV, or 30% of an ionisation energy.", "In PBEsol, Quantum ESPRESSO's energies for each area differ from VASP's by 1.1% on average, in 82 of our bare films.", "On average over the 15 of our bare GeO2 films that had both, one-shot HSE06 differs from self-consistent HSE06 by 0.5% in the energy for each area, +0.01 eV (+0.1%) in the ionisation energy and -0.02 eV (-0.6%) in the gap."], "thickness_at_the_crystal's_density_nm": 1.25, "r²SCAN+rVV10_phase": "Of the 60 bonds that its middle has as cut, it has broken 0, and it has made 0 new. As vectors they lie 0.07 Å from the crystal's. The coordination there is 6.0. So it keeps its phase.", "energies": {"about": "The film's energy over that of its crystal and the gases, for the area of its two faces, so it's their mean. The cell takes up 4 NH3 and gives off 4 H2O, as free molecules at 0 K.", "surface_energy_J_per_m2": {"r²SCAN+rVV10": 1.556, "r²SCAN": 1.324, "PBEsol": 1.082, "LDA": 1.319, "one-shot HSE06": 1.127, "spread_as_percent_of_the_main_value": 30}, "the_compound's_usual_phase": "rutile (P4₂/mnm)", "the_film's_energy_over_that_phase's_crystal_and_the_gases_meV_per_cation": {"r²SCAN+rVV10": 434.7, "r²SCAN": 370.0, "PBEsol": 302.3, "LDA": 368.5, "one-shot HSE06": 314.9}, "coverage": "5.59 × (O replaced by NH) per nm²", "energy_of_the_change_from_the_bare_film_eV": {"for": "each (O replaced by NH)", "r²SCAN+rVV10": 0.149, "r²SCAN": 0.187, "PBEsol": 0.093, "LDA": 0.048, "one-shot HSE06": 0.112, "methods_agree_on_the_sign": "yes"}}, "r²SCAN+rVV10_stress": {"about": "The film's stress beyond its crystal's, as the mean of its two faces. It's positive where a face would shrink, and x is along the cell's first axis.", "surface_stress_N_per_m": {"xx": 1.95, "yy": -0.83, "xy": -0.07}}, "levels_eV": {"the_top's_vacuum_over_the_bottom's": {"r²SCAN+rVV10": 0.01, "r²SCAN": 0.01, "PBEsol": 0.01, "LDA": 0.01}, "about_the_edges": "Against the vacuum beside each face. The film's own edges are its last filled and first empty levels, wherever in the film they lie. The crystal's edges are those of the bulk, placed by the mean potential at the middle layers' cations, so they leave out surface states and confinement.", "the_film's_own_edges": {"r²SCAN+rVV10": {"top": {"ionisation_energy": 5.86, "electron_affinity": 3.65}, "bottom": {"ionisation_energy": 5.85, "electron_affinity": 3.64}, "gap": 2.21}, "one-shot HSE06": {"top": {"ionisation_energy": 6.66, "electron_affinity": 3.34}, "bottom": {"ionisation_energy": 6.65, "electron_affinity": 3.33}, "gap": 3.32}}, "the_crystal's_edges": {"r²SCAN+rVV10": {"top": {"ionisation_energy": 6.42, "electron_affinity": 3.96}, "bottom": {"ionisation_energy": 6.41, "electron_affinity": 3.95}, "gap": 2.46}, "one-shot HSE06": {"top": {"ionisation_energy": 7.32, "electron_affinity": 3.64}, "bottom": {"ionisation_energy": 7.31, "electron_affinity": 3.63}, "gap": 3.68}}, "change_in_the_crystal's_ionisation_energy_from_the_bare_film_as_the_faces'_mean": {"r²SCAN+rVV10": -2.12, "one-shot HSE06": -2.11, "methods_agree_on_the_sign": "yes"}}, "r²SCAN+rVV10_structure": {"about": "Coordinations are Hoppe's effective ones, with their weighted bond lengths. An anion's charge is Bader's, with its hydrogens'. A face's anions are those down to 1.2 Å under its outer layer of cations.", "space_group_within_0.05_A": "Pc", "its_cut_leaves_two_like_faces": true, "the_crystal": {"coordination": 6.0, "bond_A": 1.887, "bader_charge_e": 2.6, "anions": ["8 O on 3 cations at 1.89 Å, -1.30 e"]}, "layers_of_cations_from_the_top": {"coordination": [5.3, 6.0, 6.0, 5.3], "bond_A": [1.892, 1.887, 1.887, 1.892], "bader_charge_e": [2.43, 2.59, 2.59, 2.43]}, "spacings_between_them_A": [3.115, 3.129, 3.115], "their_changes_from_the_crystal's_percent": [0.0, 0.5, 0.0], "each_face's_anions_and_any_foreign_ones_inside": {"top": ["1 N on 3 cations at 1.86 Å, -1.54 e", "1 NH2 on 2 cations at 1.97 Å, -0.46 e", "1 O on 2 cations at 1.80 Å, -1.26 e", "5 O on 3 cations at 1.92 Å, -1.29 e"], "bottom": ["1 N on 3 cations at 1.86 Å, -1.54 e", "1 NH2 on 2 cations at 1.97 Å, -0.46 e", "1 O on 2 cations at 1.80 Å, -1.26 e", "5 O on 3 cations at 1.92 Å, -1.29 e"]}, "cell_A": [[5.749, 0.0, 0.0], [0.0, 6.228, 0.0], [0.0, 0.0, 27.5]], "fractional_positions": {"H": "0.4948 0.8832 0.7449; 0.4965 0.1476 0.7430; 0.4963 0.6472 0.2570; 0.4946 0.3829 0.2551", "N": "0.4999 0.0124 0.7225; 0.7513 0.6878 0.6806; 0.7511 0.1875 0.3194; 0.4997 0.5120 0.2775", "O": "0.0100 0.0156 0.7172; 0.2558 0.3241 0.6760; 0.2541 0.6970 0.6746; 0.7500 0.3024 0.6722; 0.4983 0.0031 0.6295; 0.0053 0.0029 0.6269; 0.0037 0.5003 0.5988; 0.4998 0.5006 0.5981; 0.7508 0.8060 0.5581; 0.7508 0.1963 0.5575; 0.2518 0.8058 0.5570; 0.2518 0.1965 0.5569; 0.0003 0.5012 0.5108; 0.5025 0.5011 0.5105; 0.5024 0.0010 0.4896; 0.0002 0.0011 0.4893; 0.2517 0.6963 0.4431; 0.2518 0.3057 0.4430; 0.7507 0.6961 0.4425; 0.7507 0.3058 0.4420; 0.4997 0.0003 0.4019; 0.0035 0.0001 0.4012; 0.0051 0.5026 0.3731; 0.4982 0.5028 0.3705; 0.7498 0.8020 0.3278; 0.2539 0.1966 0.3254; 0.2556 0.8238 0.3240; 0.0098 0.5152 0.2828", "Ge": "0.7630 0.9923 0.6767; 0.2457 0.0073 0.6746; 0.9967 0.5093 0.6655; 0.5088 0.5110 0.6639; 0.5009 0.0015 0.5609; 0.0014 0.0014 0.5597; 0.7512 0.5008 0.5538; 0.2517 0.5012 0.5533; 0.2516 0.0010 0.4468; 0.7511 0.0007 0.4462; 0.0013 0.5012 0.4403; 0.5008 0.5013 0.4392; 0.5086 0.0106 0.3361; 0.9965 0.0090 0.3345; 0.2455 0.5069 0.3254; 0.7628 0.4920 0.3233"}}, "run_times": ["a crystal's r²SCAN+rVV10 relaxation in VASP, with steps from PET-MAD (6 atoms): 347 s on 16 vCPUs (AMD EPYC).", "a search of the faces with the learned potential PET-MAD, 5 runs (24 to 52 atoms): 70 to 203 s each on 16 vCPUs (AMD EPYC, Intel Xeon).", "a film's r²SCAN+rVV10 relaxation in VASP, with steps from PET-MAD, 2 runs (24 to 52 atoms): 463 to 791 s each on 16 vCPUs (AMD EPYC).", "relaxations with the learned potential PET-MAD, 2 runs (52 atoms): 23 to 47 s each on 8 vCPUs (AMD EPYC).", "a film's single points in VASP, in r²SCAN+rVV10, r²SCAN, PBEsol and the LDA, with Bader's charges by critic2, 2 runs (24 to 52 atoms): 715 to 2,299 s each on 16 vCPUs (AMD EPYC, Intel Xeon).", "a film's one-shot HSE06 single point in VASP, after one in r²SCAN+rVV10, 2 runs (24 to 52 atoms): 902 to 2,338 s each on 16 vCPUs (AMD EPYC).", "a crystal's single points in VASP, in r²SCAN+rVV10, r²SCAN, PBEsol and the LDA, with Bader's charges by critic2, 2 runs (6 to 12 atoms): 170 to 456 s each on 8 vCPUs (AMD EPYC, Intel Xeon).", "a crystal's one-shot HSE06 single point in VASP, after one in r²SCAN+rVV10, 3 runs (6 to 12 atoms): 287 to 627 s each on 16 vCPUs (AMD EPYC, Intel Xeon).", "a crystal's single points in VASP, in r²SCAN+rVV10, r²SCAN, PBEsol and the LDA, with Bader's charges by critic2 (6 atoms): 267 s on 16 vCPUs (AMD EPYC).", "a molecule's r²SCAN+rVV10 relaxation in VASP, and its single points in the other functionals, 2 runs (3 to 4 atoms): 344 to 457 s each on 16 vCPUs (AMD EPYC, Intel Xeon)."]}